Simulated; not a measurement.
{"formula": "LiBa4CuO4(CO3)2", "space_group": "I-42m", "property": "band gap", "method": {"name": "HSE06, without phonons or spin–orbit coupling, but for the values that name the coupling", "program": "dft", "known_error": "In our one test on a compound with trivalent Cu, Ag or Au, the mixed-valent AgO, HSE06's gap was a few tenths of an eV narrower than the measured one, though it often overstates other metals' gaps between d levels."}, "notes": ["If this gap lies between the filled and the empty d levels of Cu, HSE06 may overstate it, since in pyrite it sets such levels over 1 eV farther apart than GW does (Zhang and Jiang, 2021, Front. Chem. 9, 747972).", "Coordinates of k are in the reciprocal axes of the conventional cell."], "values": {"band_gap_eV": 2.69, "gap_type": "indirect", "valence_top_at": "zone-boundary point k = (0, 0, 1)", "conduction_bottom_at": "zone-boundary point k = (0.5, 0.5, 0)", "least_direct_gap_eV": 3.43, "least_direct_gap_at": "zone-boundary point k = (0.5, 0, 0.5)", "band_gap_with_spin_orbit_eV": 2.69}, "structure": {"cell": {"a": 5.761, "c": 15.256}, "sites": [["Li", "2a", 0, 0, 0], ["Ba", "8h", 0, 0.5, 0.1178], ["Cu", "2b", 0, 0, 0.5], ["C", "4e", 0, 0, 0.2262], ["O", "4e", 0, 0, 0.1409], ["O", "8i", 0.1381, 0.1381, 0.2666], ["O", "8i", 0.2269, 0.2269, 0.5015]], "relaxed_in": "r²SCAN", "starting_structure": "a calculated one from the Materials Project"}, "ground_state": {"method": "r²SCAN", "program": "dft", "energy_above_hull_meV_per_atom": 0, "band_gap_eV": 1.43, "magnetic_order": "none"}, "notes_on_the_results": {"notes": ["Spin–orbit coupling doesn't change the gap in r²SCAN on this structure, and so is taken not to change HSE06's.", "In hindsight, the test on AgO probably shows no error of HSE06's."]}, "run_times": {"this_property": ["HSE06 single point with band energies (18 atoms, 75 k-points, bands at 4 k-points): 50 s on 16 vCPUs (AMD EPYC).", "r²SCAN+SOC single point with band energies (18 atoms, 32 k-points, with a search for the band edges over many further k-points): 44 s on 16 vCPUs (AMD EPYC).", "Together these used 25 vCPU-minutes.", "Of these, the runs added for a study of the band edges with spin–orbit coupling (methods run: r²SCAN+SOC) used 12 vCPU-minutes.", "A calculation may also rest on runs that weren't added for it."]}}